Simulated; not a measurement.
{"film": "amorphous Ga–Zn oxide (Ga:Zn = 2:1)", "defect": "one added H", "method": "Plane-wave PAW DFT in VASP 6.6.1, with the potentials In_d, Ga_d_GW, Zn, O and H, at 450 eV, in a periodic amorphous cell of about 72 metal atoms, made self-consistent at the one k-point (¼, ¼, ¼). Each run begins with a rough one in PBEsol, which in a charged cell gives a BRMIX warning, as it starts from neutral atoms. Every run is a single point at a structure that r²SCAN relaxed in our DFT code, in a cell that a learned potential had quenched. A defect's structure is a minimum from a search about one site. It needn't be the lowest there, nor its charge the stable one. The cell has one defect for about 100 O, and a uniform background cancels any charge. Its O are matched to the perfect film's by the least movement, which also names any vacant site, and a distance from the defect is from the nearest of that site and its H. The O K edge is the absorption of X-rays by one O's 1s electron, in the dipole approximation, as the mean of three polarisations. The cell is made self-consistent, without spin, with a whole 1s electron or half of one taken from that O and from the cell, in the meta-GGA r²SCAN or LAK. With that density held, the empty levels are found at four special k-points. A line's energy is its level, plus the cost in total energy of the whole hole in the same functional, plus one constant for each method, which puts crystalline ZnO's highest peak at 537.6 eV, the median of seven published spectra, which span 1.1 eV. Lines are Gaussians, 1 eV wide at half height, and there are no vibrations or excitations of a second electron. Everything is for 528 to 548 eV. The edge is where the cross-section first reaches 0.25 Mb, the mean energy is weighted by it, and a peak is a maximum that stands out by 3% of the highest. An initial-state shift is the depth of r²SCAN's 1s level with no hole, less the mean in the perfect cell. For that, the levels of the half of the atoms that lie furthest from the defect are aligned with the perfect cell's. The O is the hydroxyl's, or at a vacancy the one within 4 Å whose level the vacancy changes most, up or down. It's compared with the O at the same site of the perfect film. A film's spectrum would be the mean over all its O. The initial-state shifts aren't corrected for the charged defect's periodic images or background. In, Ga and Zn count as bonded to O within 2.65, 2.35 and 2.5 Å, and to H within 2.45, 2.2 and 2.25, and H to O within 1.3.", "film's_making": "The film is modelled by 8 cubic, periodic and stoichiometric cells of 168 atoms, with no surface and no hydrogen of their own. A learned potential cooled each from a melt, at 10 K/ps from 1,900 to 700 K, at no pressure. r²SCAN relaxed the cells to zero pressure, though a cube keeps a shear stress of about 1 GPa, and aged them: it put a vacancy (neutral, and +2) or a proton at each O, or a hydride beside each metal atom, relaxed, undid that and relaxed again, and kept any form that was over 0.04 eV lower with no O–O or metal–metal bond. A wider search can still find lower ones. A sputtered or ALD film isn't made so, and its structure may differ.", "known_errors": "At three sites in r²SCAN with a whole hole, a 3×3×3 mesh in place of the four k-points changed the cross-section by 1% on average, and moved the edge and peaks by at most 0.1 eV, though a faint peak can come or go. No larger cell was tried, and no second code has repeated a spectrum.", "lab_check": "Six measured peaks of crystalline β-Ga₂O₃, In₂O₃ and Mg(OH)₂ were compared with our nearest ones. On the scale that we had fixed beforehand, from the highest peaks of ZnO and MgO, r²SCAN's with a whole hole were 1.0 eV off on average, or 30% of the peaks' spacing, which misses our bar of 15%. That matched different peaks of MgO, so after seeing the spectra we set the scale here on ZnO alone. On it the miss is 0.5 eV (15%) with a whole hole in either functional, which is no fresh test. Half a hole does as well on the oxides, but gives no separate first peak in the hydroxide. The heights weren't checked, and we found no measured spectrum of a film like these or of a defect.", "series": "O K edges: added H atoms in amorphous Ga–Zn oxide (Ga:Zn = 2:1)", "cell": {"name": "cell 3, site 167", "atoms_with_no_defect": "Ga48 Zn24 O96", "side_Å": 12.69, "film's_density_g/cm³": 5.08}, "charge": "+1", "hydrogen_is": "a hydroxyl", "atoms_within_4_Å_of_the_defect_or_described_below,_by_their_numbers_in_this_cell,_xyz_in_Å": "H 168: 0.00 0.00 0.00; O 155: 0.20 -0.88 -0.40; O 162: -0.41 1.48 0.50; Ga 22: 0.40 -0.78 -2.27; O 121: 0.22 1.11 -2.27; Zn 61: 0.86 -2.29 0.69; Zn 68: 1.03 2.28 -0.82; O 97: 2.46 0.93 -0.30; Ga 18: -2.14 1.26 1.00; O 86: -2.84 -0.46 0.84; Ga 14: 0.48 2.27 1.90; Ga 26: 2.78 0.22 1.35; O 167: 1.70 1.06 2.59; O 99: 2.51 -1.57 1.72; O 134: 0.35 -2.68 -2.29; O 84: -0.79 -3.24 1.31; O 126: -2.06 0.87 2.82; Ga 32: 3.23 0.24 -1.82; O 75: 2.20 -0.75 -2.95; O 120: 1.39 3.46 0.83", "about_this_form": ["The film doesn't go back once this defect is undone, so its changes include a lasting rearrangement."], "O": "atom 155", "is": "a hydroxyl's O", "neighbours_(and_how_many_O_each_metal_has)": "Ga at 1.88 Å (5 O), Zn at 1.90 Å (4 O); H at 0.989 Å", "from_the_defect_Å": 0.99, "in_the_perfect_film": "Ga at 1.80 Å (4 O), Zn at 1.91 Å (4 O), Ga at 1.99 Å (5 O)", "moved_from_there_Å": 0.91, "initial-state_shift_in_r²SCAN_eV": -0.17, "of_which_the_change_from_the_perfect_film_eV": 0.4, "absorption_in_the_perfect_film": {"cross-section_in_Mb_at_every_0.5_eV_from_528_eV": {"r²SCAN, whole hole": "0.00 0.00 0.00 0.00 0.00 0.01 0.05 0.12 0.24 0.45 0.67 0.80 0.86 0.84 0.80 0.78 0.81 0.83 0.81 0.74 0.57 0.50 0.59 0.71 0.67 0.57 0.54 0.50 0.47 0.43 0.43 0.49 0.51 0.47 0.44 0.42 0.41 0.37 0.36 0.40 0.41", "r²SCAN, half a hole": "0.00 0.00 0.00 0.00 0.00 0.02 0.06 0.12 0.22 0.36 0.53 0.73 0.82 0.81 0.83 0.88 0.90 0.95 0.98 0.88 0.68 0.64 0.75 0.80 0.75 0.73 0.71 0.67 0.60 0.54 0.56 0.59 0.57 0.55 0.54 0.53 0.47 0.42 0.44 0.46 0.44", "LAK, whole hole": "0.00 0.00 0.00 0.00 0.00 0.02 0.07 0.15 0.29 0.52 0.68 0.76 0.82 0.80 0.77 0.78 0.82 0.83 0.78 0.66 0.50 0.48 0.57 0.66 0.61 0.54 0.51 0.48 0.46 0.43 0.44 0.49 0.50 0.46 0.43 0.41 0.40 0.36 0.36 0.40 0.39"}, "peaks_in_eV_(and_Mb)": {"r²SCAN, whole hole": "534.1 (0.86), 536.5 (0.83), 539.6 (0.72), 543.9 (0.51)", "r²SCAN, half a hole": "536.9 (0.98), 539.4 (0.80), 543.4 (0.59)", "LAK, whole hole": "534.1 (0.82), 536.4 (0.83), 539.6 (0.66), 543.8 (0.51)"}, "edge_eV": {"r²SCAN, whole hole": 532.02, "r²SCAN, half a hole": 532.11, "LAK, whole hole": 531.89}, "mean_energy_eV": {"r²SCAN, whole hole": 538.94, "r²SCAN, half a hole": 539.31, "LAK, whole hole": 538.89}}, "absorption_with_the_defect": {"cross-section_in_Mb_at_every_0.5_eV_from_528_eV": {"r²SCAN, whole hole": "0.00 0.00 0.00 0.00 0.00 0.00 0.00 0.00 0.01 0.04 0.12 0.27 0.46 0.63 0.67 0.66 0.65 0.65 0.69 0.75 0.82 0.92 1.14 1.27 1.13 0.94 0.77 0.68 0.74 0.82 0.77 0.66 0.58 0.53 0.48 0.43 0.42 0.40 0.36 0.32 0.33", "r²SCAN, half a hole": "0.00 0.00 0.00 0.00 0.00 0.00 0.00 0.01 0.03 0.07 0.13 0.22 0.36 0.53 0.64 0.63 0.60 0.59 0.61 0.66 0.69 0.62 0.58 0.68 0.89 1.13 1.13 1.10 1.17 1.21 1.12 0.98 0.88 0.78 0.68 0.64 0.59 0.51 0.44 0.42 0.41", "LAK, whole hole": "0.00 0.00 0.00 0.00 0.00 0.00 0.00 0.00 0.01 0.05 0.14 0.31 0.50 0.64 0.64 0.63 0.64 0.66 0.68 0.73 0.77 0.87 1.13 1.28 1.12 0.93 0.76 0.67 0.70 0.77 0.75 0.66 0.56 0.51 0.47 0.42 0.41 0.39 0.36 0.33 0.33"}, "peaks_in_eV_(and_Mb)": {"r²SCAN, whole hole": "539.4 (1.28), 542.5 (0.82)", "r²SCAN, half a hole": "535.2 (0.64), 537.9 (0.70), 540.7 (1.16), 542.4 (1.21)", "LAK, whole hole": "539.4 (1.28), 542.6 (0.77)"}, "edge_eV": {"r²SCAN, whole hole": 533.44, "r²SCAN, half a hole": 533.63, "LAK, whole hole": 533.35}, "mean_energy_eV": {"r²SCAN, whole hole": 540.11, "r²SCAN, half a hole": 540.88, "LAK, whole hole": 540.07}}, "change_from_the_perfect_film_eV": {"edge": {"r²SCAN, whole hole": 1.43, "r²SCAN, half a hole": 1.53, "LAK, whole hole": 1.46}, "mean energy": {"r²SCAN, whole hole": 1.17, "r²SCAN, half a hole": 1.57, "LAK, whole hole": 1.18}}, "run_times": ["r²SCAN ground state, with core levels and field gradients, in VASP, 2 runs (168 to 169 atoms): 660 to 702 s each on 16 vCPUs (AMD EPYC, Intel Xeon).", "r²SCAN single point with a core hole, and its absorption at that density, in VASP, 2 runs (168 to 169 atoms): 2,053 to 2,219 s each on 16 vCPUs (Intel Xeon).", "r²SCAN single point with half a core hole, and its absorption at that density, in VASP, 2 runs (168 to 169 atoms): 2,028 to 2,333 s each on 16 vCPUs (Intel Xeon).", "LAK single point with a core hole, and its absorption at that density, in VASP, 2 runs (168 to 169 atoms): 1,641 to 1,959 s each on 16 vCPUs (AMD EPYC, Intel Xeon).", "LAK ground state, with core levels and field gradients, in VASP, 2 runs (168 to 169 atoms): 624 to 1,061 s each on 16 vCPUs (AMD EPYC)."]}